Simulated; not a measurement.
{"formula": "CoRhP", "space_group": "Pnma", "property": "magnetic ground state among collinear orders", "method": {"name": "r²SCAN", "program": "dft", "known_error": "On metals of V to Ni other than oxides and halides in our tests, it told rightly whether a magnet has a net moment or is an antiferromagnet in 82 of 96, made strong magnets' net moments 14% too large on average, and gave moments to 13 of 22 that have no magnetic order. Its competing phases and elements may have used any of our builds. Put on one zero, their energies agreed within 0.13 meV per atom in nine of ten, but about one magnetic run in fifty ended in another state."}, "notes": ["The moments are spins alone, and a site's is that within a sphere whose radius is about 0.4 of its atom's shortest bond.", "Moments that are too large can reverse the polarisation's sign, as they do in iron.", "r²SCAN puts the magnetic metals Cr, Fe and Co too low in energy beside many of their compounds, so one that has been made can seem unstable, most of all where that element is among its competing phases.", "In our tests r²SCAN made most magnetic metals' net moments too large, a few by over half. A weak moment can be several times too large, and even a large one may not be real."], "caution": "Some of these results are doubtful; see the notes after them.", "structure": {"cell": {"a": 5.805, "b": 3.628, "c": 6.634}, "sites": [["Co", "4c", 0.1386, 0.25, 0.0646], ["Rh", "4c", 0.0395, 0.25, 0.6649], ["P", "4c", 0.2678, 0.25, 0.3753]], "relaxed_in": "r²SCAN", "starting_structure": "a calculated one from the Alexandria database"}, "values": {"magnetic_order": "ferromagnetic", "kind_of_order_is_decided_in_this_method": false, "net_moment_μB_per_formula_unit": 0.72, "magnetisation_T": 0.24, "site_moments_μB": {"Co": 0.7, "Rh": 0.08}, "spin_polarisation_at_fermi_level_percent": -47, "list_of_orders": [{"order": "parallel spins", "energy_meV_per_magnetic_atom": 0}, {"order": "spins opposed in none of the Co–Co pairs at 2.57 Å, half at 3.80 Å and all at 6.63 Å", "energy_meV_per_magnetic_atom": 2.3}, {"order": "spins opposed in none of the Co–Co pairs at 2.57 Å, all at 3.80 Å and none at 6.63 Å", "energy_meV_per_magnetic_atom": 12.1}, {"order": "spins opposed in half of the Co–Co pairs at 2.57 Å, all at 3.80 Å and none at 6.63 Å (0.5 μB on Co)", "energy_meV_per_magnetic_atom": 30}]}, "ground_state": {"method": "r²SCAN", "program": "dft", "energy_above_hull_meV_per_atom": 69}, "notes_on_the_results": {"notes": ["By their coarse meshes of k-points, the list's energies can be several meV off.", "The polarisation is averaged over about 0.1 eV, and is negative since it favours the minority spin.", "Another structure of this formula, one built by analogy with a form of NiRhP, in space group P4/nmm, lies 21 meV per atom below the crystal.", "The magnetic order is undecided, since the lowest states are too close to rank with confidence. One of them has opposed spins and no net moment, and the values are for another.", "This is the lowest state found from 14 collinear starts. The list's distances and energies, per Co, are from rougher runs with fewer k-points, on the structure relaxed from parallel spins. With the two compared states relaxed and with the full k-points, the best other state lies 1.5 meV per Co higher. The list leaves out further states, from +33 up."]}}